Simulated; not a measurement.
{"formula": "Cs2TeI6", "space_group": "Fm-3m", "property": "relaxed structure and ground state", "method": {"name": "rVV10", "program": "VASP 6.6.1", "in_general": "The crystal is relaxed with density functional theory in VASP, a plane-wave PAW code, using rVV10, a nonlocal van der Waals functional, with spin. DFT starts from a learned potential's guess (PET-MAD or PET-OMat) where that lies near the starting structure, and from the starting structure too where the guess goes far. A few collinear magnetic orders are tried wherever a moment survives, and the relaxation keeps the starting symmetry unless such an order lowers it. All this is at 0 K, for perfectly ordered crystals, without zero-point energy, spin–orbit coupling or a Hubbard U. VASP gives the energies, forces and stresses, and our own optimiser moves the atoms and the cell, with the stress corrected for the finite cutoff.", "caveats": ["Spin–orbit coupling, which is left out, may narrow this gap. In our tests on 207 iodides, pooled over methods from PBE and r²SCAN to hybrids and G₀W₀, it took 0.2 eV off the gap in the median, and up to 0.5."]}, "values": {"volume_Å3_per_atom": 44.82, "density_g_per_cm3": 4.75, "formation_energy_eV_per_atom": -0.84, "band_gap_eV": 0.93, "least_direct_gap_eV": 1.3, "magnetic_order": "none"}, "structure": {"cell": {"a": 11.729}, "sites": [["Cs", "8c", 0.25, 0.25, 0.25], ["Te", "4a", 0, 0, 0], ["I", "24e", 0.2556, 0, 0]], "relaxed_in": "rVV10", "starting_structure": "a calculated one from the Materials Project", "before_relaxation": {"space_group": "Fm-3m", "cell": {"a": 11.865}, "sites": [["Cs", "8c", 0.25, 0.25, 0.25], ["Te", "4a", 0, 0, 0], ["I", "24e", 0.2493, 0, 0]]}}, "measured": ["Measured at an unlisted temperature: a = 11.700 Å (Manojlovic, Bulletin of the Institute of Nuclear Sciences Boris Kidrich 6, 149, 1956; COD 1534979). The relaxed volume is 0.8% larger. Only the cell is compared, since that entry's coordinates are uncertain."], "notes_on_the_results": {"notes": ["Relaxed Cs₂TeI₆: space group Fm-3m, 9 atoms in the primitive cell, 44.82 Å³ per atom, 4.75 g/cm³", "Neighbours: Cs has 12 I at 4.15 Å [CsI₁₂ cuboctahedron]. Te has 6 I at 3.00 Å [TeI₆ octahedron]. I has 1 Te at 3.00 Å and 4 Cs at 4.15 Å.", "Formation energy: −0.840 eV per atom, from bcc Cs (space group Im-3m), trigonal Te (space group P3_121) and solid I₂ (space group Cmce).", "Magnetism: no moments survive from a start with parallel spins.", "Band gap (rVV10): 0.93 eV, indirect, from Γ to L. The least direct gap is 1.30 eV, at L. Spin–orbit coupling, which is left out, may narrow this gap. In our tests on 207 iodides, pooled over methods from PBE and r²SCAN to hybrids and G₀W₀, it took 0.2 eV off the gap in the median, and up to 0.5."]}, "run_times": {"this_calculation": ["VASP, rVV10 single point (9 atoms, 16 k-points, spin-polarised, light settings): 33 s on 16 vCPUs (AMD EPYC).", "The learned potential PET-OMat, finite-difference Hessian to precondition DFT's relaxation, 2 runs (9 atoms): 10 to 11 s each on 4 vCPUs (Intel Xeon).", "VASP, rVV10 relaxation, 2 runs (9 atoms): 2.0 min (4×4×4 k-mesh, 3 steps) and 3.9 min (16 k-points, 5 steps) on 16 vCPUs (Intel Xeon).", "VASP, rVV10 single point with band energies (9 atoms, 4×4×4 k-mesh, bands at 52 k-points): 2.1 min on 16 vCPUs (AMD EPYC).", "Together these used 2.3 vCPU-hours."]}}